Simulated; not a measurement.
{"formula": "LaAuIn5", "space_group": "P4/mmm", "property": "relaxed structure and formation energy", "method": {"name": "r²SCAN", "program": "dft", "known_error": "On alloys and other crystals with few anions or none in our tests, it missed measured formation enthalpies by 0.05 eV per atom and volumes by 1.5% on average. Its competing phases and elements may have used any of our builds. Put on one zero, their energies agreed within 0.13 meV per atom in nine of ten, but about one magnetic run in fifty ended in another state."}, "notes": ["A learned potential took the relaxation's first steps, and DFT finished it. No distortion of lower symmetry was looked for, except any that an order of spins or orbitals brings, so the crystal may be unstable against one.", "The values with spin–orbit coupling rest on a further run, with no atom moved. All the others leave it out.", "The hull is built from a list of measured and predicted phases of these elements, in the same method. Most of those were relaxed by a learned potential and then loosely by DFT, which in a few left the potential's cell as it was.", "In our tests the cohesive energies of 22 transition metals missed by 0.4 eV per atom on average, and a compound carries its elements' errors in proportion.", "The states at the Fermi level are averaged over about 0.1 eV.", "A label such as In1 counts that element's sites, in the structure's order.", "The formation energy is relative to double hcp La, fcc Au and tetragonal In.", "Our list of phases has no other structure of this formula, so none was compared."], "values": {"formation_energy_eV_per_atom": -0.447, "energy_above_hull_meV_per_atom": 28, "cohesive_energy_eV_per_atom": 3.21, "band_gap_eV": 0.0, "states_at_fermi_level_per_eV_per_atom": 0.4, "unenhanced_sommerfeld_coefficient_mJ_per_K2_per_mol_of_atoms": 0.94, "density_g_per_cm3": 8.43, "volume_Å3_per_atom": 25.59, "magnetic_order": "none", "formation_energy_with_spin_orbit_eV_per_atom": -0.457, "band_gap_with_spin_orbit_eV": 0.0, "states_at_fermi_level_with_spin_orbit_per_eV_per_atom": 0.38, "dimensions_of_bonding": 3, "is_polar": false, "nearest_neighbours_Å": {"Au–In": 2.87, "In–In": 3.1, "La–In": 3.32}, "neighbours": {"La": "12 In (8 at 3.32 and 4 at 3.42 Å)", "Au": "8 In at 2.87 Å [cube]", "In1": "8 In at 3.32 Å and 4 La at 3.42 Å [cuboctahedron]", "In2": "2 Au at 2.87 Å, 7 In (1 at 3.10, 2 at 3.32 and 4 at 3.42 Å) and 2 La at 3.32 Å"}, "shortest_distances_of_other_pairs_Å": {"La–Au": 3.83}, "lowest_mixture_of_other_formulas": [{"formula": "LaIn3", "space_group": "P6_3/mmc", "share_of_atoms": 0.571, "formation_energy_eV_per_atom": -0.598, "structure_is_by_analogy": true}, {"formula": "AuIn2", "space_group": "Fm-3m", "share_of_atoms": 0.429, "formation_energy_eV_per_atom": -0.312, "structure_is_from": "the Materials Project"}], "energy_above_that_mixture_meV_per_atom": 28}, "structure": {"cell": {"a": 4.836, "c": 7.662}, "sites": [["La", "1a", 0, 0, 0], ["Au", "1b", 0, 0, 0.5], ["In", "1c", 0.5, 0.5, 0], ["In", "4i", 0, 0.5, 0.2975]], "relaxed_in": "r²SCAN", "before_relaxation": {"source": "a calculated one from the Alexandria database", "space_group": "P4/mmm", "cell": {"a": 4.902, "c": 7.628}, "sites": [["La", "1a", 0, 0, 0], ["Au", "1b", 0, 0, 0.5], ["In", "1c", 0.5, 0.5, 0], ["In", "4i", 0, 0.5, 0.2944]]}}, "notes_on_the_results": {"notes": ["The relaxed crystal is itself among the listed phases, one from Alexandria.", "No moments survive from a start with parallel spins."]}, "run_times": {"relaxation_and_ground_state": ["The learned potential PET-MAD, first guess at the structure, which DFT may not use (7 atoms): 13 s on 4 vCPUs (Intel Xeon).", "r²SCAN single point, 4 runs (7 atoms): from 7 s (192 k-points, light settings) to 14 s (500 k-points) on 4 vCPUs (AMD EPYC), summing to 38 s.", "r²SCAN relaxation (7 atoms, 216 k-points, 6 steps): 16 s on 4 vCPUs (AMD EPYC).", "r²SCAN relaxation (7 atoms, 500 k-points, 4 steps): 9 s on 16 vCPUs (AMD EPYC).", "r²SCAN single point with band energies (7 atoms, 256 k-points, bands at 144 k-points): 11 s on 4 vCPUs (AMD EPYC).", "r²SCAN single point with density of states (7 atoms, 108 k-points, 864-point k-mesh for the density of states): 12 s on 4 vCPUs (AMD EPYC).", "r²SCAN+SOC single point with density of states (7 atoms, 108 k-points, 864-point k-mesh for the density of states): 18 s on 16 vCPUs (AMD EPYC).", "Together these used 13 vCPU-minutes."]}}